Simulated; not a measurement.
{"formula": "Zr2Cu2In", "space_group": "P4_2/mnm", "property": "a calculation that gave no result", "of": {"calculation": "magnetocrystalline anisotropy", "settings": {"functional": "r2SCAN", "self-consistent": false}}, "method": {"name": "magnetocrystalline anisotropy, for the crystal as relaxed in r²SCAN", "program": "dft"}, "caution": "The crystal's structure or ground state is in some doubt; see the notes after the results.", "structure": {"cell": {"a": 7.221, "c": 6.842}, "sites": [["Zr", "4f", 0.1512, 0.1512, 0], ["Zr", "4g", 0.3079, 0.6921, 0], ["Cu", "8j", 0.3772, 0.3772, 0.2019], ["In", "4d", 0, 0.5, 0.25]], "relaxed_in": "r²SCAN", "starting_structure": "a calculated one from the Open Quantum Materials Database"}, "ground_state": {"method": "r²SCAN", "program": "dft", "energy_above_hull_meV_per_atom": 0, "magnetic_order": "ferromagnetic", "kind_of_order_is_decided_in_this_method": false}, "notes_on_the_results": {"notes": ["The anisotropy is not settled, since the spins' response to spin–orbit coupling could not be solved.", "The remaining notes are on the crystal's structure and ground state.", "The magnetic order is undecided, since the lowest states are too close to rank with confidence. DFT often gives a metal weak moments that the real one lacks, so this one's may not be real."]}, "run_times": {"this_calculation": ["r²SCAN single point with force-theorem magnetic anisotropy, stopped by an error (20 atoms, 108 k-points, spin-polarised): 65 s on 16 vCPUs (AMD EPYC)."]}}